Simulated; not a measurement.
{"material": "amorphous Sb₂₈Ge₂₃P₁₄Te₃₅", "nominal_atomic_percent": {"Ge": 23.0, "P": 14.0, "Sb": 28.0, "Te": 35.0}, "how_its_cells_were_made": "A learned potential (a NEP) cooled 6 melts of about 100 atoms (starting temperature 1200 K) at 0.7 K/ps, under 0.3 GPa, and another, PET-MAD, annealed them. VASP, in r²SCAN+rVV10 without spin, then relaxed each glass's atoms and volume at 0 K. The melts were cooled under a load, which was chosen to bring six trial glasses near their measured densities. So fast a quench leaves more disorder than a real glass has, and the composition may really crystallise or unmix.", "cells": 6, "density": {"method": "The volume that VASP's r²SCAN+rVV10 gave after the learned potential's quench.", "known_error": "It was about 4% under the measured density in 32 chalcogenide glasses and films.", "g_per_cm3": 5.51}, "thermal_conductivity": {"method": "Calculated by the harmonic theory of Allen and Feldman, in r²SCAN+rVV10 without spin, by our plane-wave PAW DFT code. That relaxed each cell's atoms again at its volume, to 0.003 eV/Å, and found its force constants by perturbation theory, at 300 eV and Γ. They were interpolated to 4×4×4 wavevectors. The long-ranged forces of the Born charges are left out in every cell, and the levels there are smeared by 0.05 eV. A mode's diffusivity sums its couplings to the others by the heat flux, and we gave that sum's delta function a Gaussian's standard deviation of 0.34 to 0.35 meV, which is four spacings of the lower half of the modes. The modes have Bose–Einstein statistics, and the structure is frozen at every temperature. Anharmonicity, the long free paths of sound waves, any electrons' heat and a film's interfaces are left out.", "known_error": "It usually reads low, and it failed its check on changes. For about 35 chalcogenide glasses and films at room temperature, it gave a median of about 0.75 of the measured value, and 0.6 to 1.15 for eight in ten. Most bulk selenides read about 0.7, as did Ge₂Sb₂Te₅, the best-measured film, while one laboratory's films and two Te-rich glasses mostly read high. It followed the changes among bulk Ge–Ga–Se glasses, but among like tellurides it did worse than assuming none. Other temperatures are unchecked, and many such glasses soften or crystallise below 600 K.", "numerical_tests": "In tests on about ten chalcogenide cells, another k-point moved the value at 300 K by up to 4%, and the recommended 500 eV by about 1% at most. Leaving out the Born charges' forces lowered it by 2 to 6%. VASP's force constants, with our own sum, gave 7% more in one cell. Twice the atoms moved GeSe₂'s by −1 ± 3%.", "cautions": ["Some of these results are doubtful; see the notes after them."], "at_300_k_w_per_m_k": 0.164, "its_standard_error_over_the_cells": 0.005, "by_cell_at_300_k_w_per_m_k": {"1": 0.155, "2": 0.17, "3": 0.169, "4": 0.161, "5": 0.149, "6": 0.182}, "thermal_diffusivity_at_300_k_mm2_per_s": 0.125, "by_temperature_w_per_m_k": {"100 K": 0.153, "150 K": 0.16, "200 K": 0.162, "250 K": 0.164, "300 K": 0.164, "400 K": 0.165, "500 K": 0.166, "600 K": 0.166}, "notes_on_the_results": {"cautions": ["In cells 4 and 6, some interpolated modes away from Γ are imaginary, and are left out.", "Cell 1: Its response to a field was very uneven, or off by over 10% by the program's estimate, so it was run again without the field.", "Cell 5: Its response to a field was very uneven, or off by over 10% by the program's estimate, so it was run again without the field."]}}, "minimum_thermal_conductivity": {"method": "Cahill and Pohl's formula, for comparison, with the speeds of sound from Voigt's averages of VASP's r²SCAN+rVV10 elastic constants. For those a learned potential proposed how the ions follow a strain.", "known_error": "It reads high. For about 35 chalcogenides, the value at 300 K was a median 1.3 times the measured one, and 1.1 to 2.1 for eight in ten. Such cells' Young's moduli average about 14% under the measured ones, so the speeds are probably a little low.", "longitudinal_and_transverse_speeds_km_per_s": [2.67, 1.46], "at_300_k_w_per_m_k": 0.32, "at_high_temperature_w_per_m_k": 0.32}, "thermodynamics": {"method": "Our harmonic sums over the same r²SCAN+rVV10 modes of our DFT code, at constant volume.", "known_error": "They weren't checked against measurements. They leave out anharmonicity, expansion, the glass transition and the configurational entropy.", "heat_capacity_j_per_g_k": {"100 K": 0.186, "150 K": 0.213, "200 K": 0.227, "250 K": 0.234, "300 K": 0.239, "400 K": 0.243, "500 K": 0.246, "600 K": 0.247}, "vibrational_entropy_at_300_k_j_per_k_and_mole_of_atoms": 43.7, "zero_point_energy_mev_per_atom": 24.1}, "vibrations": {"method": "Our sums over the same harmonic r²SCAN+rVV10 modes and Allen–Feldman diffusivities of our DFT code, with the cells pooled. A participation ratio is 1 where all atoms share a mode's energy equally.", "known_error": "They weren't checked against measurements. In four cells of various glasses, VASP's wavenumbers agreed within about 5 cm⁻¹ (root mean square). So small a cell describes the lowest band poorly, and overstates a localised mode's participation ratio.", "columns": ["per cent of the modes", "their mean diffusivity in mm²/s", "per cent of the conductivity at 300 K", "their mean participation ratio at Γ"], "by_wavenumber_per_cm": {"0 to 50": [17.7, 0.312, 46.2, 0.4], "50 to 100": [30.4, 0.159, 40.0, 0.4], "100 to 150": [19.1, 0.06, 9.3, 0.23], "150 to 200": [15.2, 0.032, 3.9, 0.16], "200 to 250": [6.4, 0.009, 0.5, 0.06], "250 to 300": [3.5, 0.004, 0.1, 0.04], "300 to 350": [4.2, 0.004, 0.1, 0.04], "350 to 400": [1.6, 0.001, 0.0, 0.03], "400 to 450": [1.6, 0.0, 0.0, 0.03], "450 to 500": [0.3, 0.0, 0.0, 0.02]}}, "run_times": ["r²SCAN+rVV10 relaxation, perturbation theory with a field and Allen–Feldman sums in our DFT code, 2 runs (100 atoms): 944 to 1,125 s each on 16 vCPUs (AMD EPYC).", "r²SCAN+rVV10 relaxation, perturbation theory and Allen–Feldman sums in our DFT code, 6 runs (100 atoms): 712 to 952 s each on 16 vCPUs (AMD EPYC)."]}